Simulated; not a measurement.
{"material": "amorphous Ge₂₃In₅Te₇₂", "nominal_atomic_percent": {"Ge": 23.0, "In": 5.0, "Te": 72.0}, "how_its_cells_were_made": "A learned potential (a NEP) cooled 6 melts of about 100 atoms (starting temperature 1200 K) at 0.7 K/ps, under 0.3 GPa, and another, PET-MAD, annealed them. VASP, in r²SCAN+rVV10 without spin, then relaxed each glass's atoms and volume at 0 K. The melts were cooled under a load, which was chosen to bring six trial glasses near their measured densities. So fast a quench leaves more disorder than a real glass has, and the composition may really crystallise or unmix.", "cell": "Number 1 of 6. One cell's values scatter about the glass's.", "atoms_in_the_cell": {"Ge": 23, "In": 4, "Te": 71}, "structure": {"method": "A learned potential's quench, last relaxed in r²SCAN+rVV10 by our DFT code.", "cubic_cell_side_angstrom": 15.09, "positions_angstrom": {"Ge": [[6.83, 4.07, 12.85], [1.65, 6.82, 7.17], [8.87, 12.2, 7.84], [7.5, 4.75, 9.5], [10.55, 9.75, 9.86], [0.73, 9.4, 1.19], [2.19, 0.84, 3.58], [10.68, 6.73, 2.48], [12.7, 9.73, 4.57], [1.86, 13.38, 11.41], [14.7, 10.61, 5.91], [13.8, 2.38, 2.52], [0.33, 12.91, 14.66], [10.38, 0.19, 14.33], [4.79, 11.05, 10.83], [12.0, 1.67, 8.16], [0.59, 6.19, 13.89], [3.12, 3.11, 14.92], [3.94, 3.56, 6.26], [11.1, 3.68, 14.14], [3.25, 10.91, 14.36], [7.56, 6.03, 7.34], [0.88, 7.1, 10.59]], "In": [[8.68, 14.15, 2.33], [11.74, 4.96, 5.68], [9.59, 10.39, 2.07], [3.83, 5.0, 10.73]], "Te": [[5.63, 13.2, 5.2], [12.97, 7.0, 4.05], [3.93, 5.66, 0.4], [2.98, 13.5, 13.85], [7.97, 3.68, 6.22], [4.55, 2.8, 12.61], [4.44, 14.25, 8.39], [3.11, 10.5, 1.83], [5.83, 13.44, 10.68], [13.56, 13.41, 8.77], [3.97, 14.72, 2.08], [10.75, 12.54, 3.32], [11.41, 8.84, 0.52], [12.39, 4.67, 11.94], [7.75, 4.42, 0.17], [6.96, 13.16, 0.33], [12.23, 1.46, 13.07], [7.38, 0.15, 4.57], [6.27, 9.51, 9.29], [1.43, 4.25, 7.17], [10.52, 7.18, 9.77], [8.08, 0.33, 13.09], [11.23, 11.01, 7.64], [13.06, 15.01, 2.15], [1.22, 3.09, 2.62], [11.35, 0.86, 5.76], [7.32, 7.18, 0.17], [0.75, 10.18, 13.71], [11.01, 12.73, 14.64], [11.8, 4.26, 8.39], [0.54, 13.93, 3.09], [14.36, 10.0, 8.48], [2.2, 10.43, 5.49], [13.53, 2.59, 5.13], [5.85, 2.91, 3.6], [5.23, 3.3, 8.74], [6.88, 10.62, 1.5], [10.95, 12.81, 11.83], [5.59, 1.7, 1.14], [10.36, 0.4, 9.75], [10.23, 1.34, 1.56], [5.37, 10.04, 13.18], [14.42, 13.24, 6.06], [9.59, 4.26, 4.03], [9.45, 7.98, 13.72], [12.83, 4.35, 1.14], [2.12, 7.78, 4.79], [8.32, 11.18, 10.42], [14.39, 0.97, 8.88], [2.75, 1.02, 6.15], [0.69, 3.65, 13.32], [6.49, 6.32, 11.49], [12.27, 10.38, 11.71], [9.76, 7.47, 7.06], [14.63, 14.0, 12.33], [2.59, 0.39, 10.05], [6.5, 7.07, 3.52], [13.56, 7.08, 12.49], [8.79, 14.82, 7.55], [7.38, 11.22, 5.94], [14.29, 7.22, 8.07], [1.0, 4.25, 10.44], [2.24, 11.04, 10.22], [0.08, 6.84, 1.28], [3.33, 7.55, 9.02], [5.58, 7.26, 6.15], [8.47, 2.63, 11.4], [2.78, 7.1, 12.82], [13.73, 10.66, 2.23], [4.12, 5.14, 3.13], [9.1, 8.38, 4.06]]}}, "density": {"method": "The volume that VASP's r²SCAN+rVV10 gave after the learned potential's quench.", "known_error": "It was about 4% under the measured density in 32 chalcogenide glasses and films.", "g_per_cm3": 5.41}, "thermal_conductivity": {"method": "Calculated by the harmonic theory of Allen and Feldman, in r²SCAN+rVV10 without spin, by our plane-wave PAW DFT code. That relaxed the cell's atoms again at its volume, to 0.003 eV/Å, and found its force constants by perturbation theory, at 300 eV and Γ. They were interpolated to 4×4×4 wavevectors, with the long-ranged forces of the Born charges. A mode's diffusivity sums its couplings to the others by the heat flux, and we gave that sum's delta function a Gaussian's standard deviation of 0.28 meV, which is four spacings of the lower half of the modes. The modes have Bose–Einstein statistics, and the structure is frozen at every temperature. Anharmonicity, the long free paths of sound waves, any electrons' heat and a film's interfaces are left out.", "known_error": "It usually reads low, and it failed its check on changes. For about 35 chalcogenide glasses and films at room temperature, it gave a median of about 0.75 of the measured value, and 0.6 to 1.15 for eight in ten. Most bulk selenides read about 0.7, as did Ge₂Sb₂Te₅, the best-measured film, while one laboratory's films and two Te-rich glasses mostly read high. It followed the changes among bulk Ge–Ga–Se glasses, but among like tellurides it did worse than assuming none. Other temperatures are unchecked, and many such glasses soften or crystallise below 600 K.", "at_300_k_w_per_m_k": 0.122, "along_x_y_and_z_at_300_k_w_per_m_k": [0.118, 0.112, 0.137], "by_temperature_w_per_m_k": {"100 K": 0.116, "150 K": 0.12, "200 K": 0.121, "250 K": 0.122, "300 K": 0.122, "400 K": 0.123, "500 K": 0.123, "600 K": 0.123}}, "dielectric_response": {"method": "Perturbation theory in r²SCAN+rVV10 by our DFT code, on one shifted k-point, with the ions' part from the harmonic modes at Γ. One soft mode can dominate that part in a cell.", "known_error": "These weren't checked against measurements, and defect levels in a quenched cell's gap can inflate them. In 99 chalcogenide cells the electronic constant was a median 6% above that of a method in VASP, and the static one 9%. In this cell, the program warned that the k-points may be too few for this response.", "electronic_dielectric_constant": 16.0, "static_dielectric_constant": 31.0, "mean_born_charges_e": {"Ge": 2.06, "In": 3.15, "Te": -0.85}}, "run_times": ["r²SCAN+rVV10 relaxation, perturbation theory with a field and Allen–Feldman sums in our DFT code (98 atoms): 2,953 s on 16 vCPUs (AMD EPYC)."]}